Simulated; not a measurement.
{"formula": "Sr6UO8", "space_group": "Fm-3m", "property": "Bader charges", "method": {"name": "r²SCAN+U (U = 1 eV on uranium), with Bader's analysis of the density", "program": "our DFT code", "known_error": "In our tests on over 100 crystals, our DFT code's and VASP's mean charges of an element differed by 0.01 e in the median, and by about 0.3 e at most, in perchlorates, where our DFT code's match a calculation with all the electrons."}, "notes": ["Sites are numbered by element in the order of the structure's list, and are given only where an element's atoms differ by 0.05 e or more.", "A Bader charge is not an oxidation state: in a salt it's usually smaller, and in an alloy it also counts how the atoms share the space.", "Our own script averages the atoms' charges, and gives any maximum of the density on a bond between two like atoms of a non-metal or metalloid to those atoms.", "The values leave out spin–orbit coupling.", "The remaining notes are on the crystal's structure and ground state.", "The ground state's moments on uranium are the spins alone, without the orbital moments that spin–orbit coupling brings. The real moments on uranium, and their order, may be quite different, or they may vanish.", "In our tests on UO₂, CeO₂ and CeF₃, the gap in r²SCAN+U was about 1 to 3 eV too narrow (against the measured gaps in Chen and Kaltsoyannis, J. Phys. Chem. C 126, 11426, 2022; Lukens et al., Chemical Science, 2023; and Itoh et al., Journal of Luminescence, 2009).", "With spin–orbit coupling a gap in r²SCAN+U is usually too narrow, so it needn't be nearer the real one than the gap without.", "r²SCAN+U can choose the wrong magnetic order, or give one to a crystal that really has none."], "caution": "The crystal's structure or ground state is in some doubt; see the notes after the results.", "values": {"mean_charges_e": {"Sr": 1.56, "U": 2.42, "O": -1.47}, "charges_of_unlike_sites_e": {"O1": -1.53, "O2": -1.45}, "mean_basin_volumes_Å3": {"Sr": 17.7, "U": 16.8, "O": 18.3}}, "structure": {"cell": {"a": 10.291}, "sites": [["Sr", "24d", 0, 0.25, 0.25], ["U", "4a", 0, 0, 0], ["O", "8c", 0.25, 0.25, 0.25], ["O", "24e", 0.2199, 0, 0]], "relaxed_in": "r²SCAN+U (U = 1 eV on uranium)", "starting_structure": "a calculated one from the Alexandria database"}, "ground_state": {"method": "r²SCAN+U", "program": "our DFT code", "energy_above_hull_meV_per_atom": 42, "magnetic_order": "ferromagnetic", "kind_of_order_is_decided_in_this_method": false}, "notes_on_the_results": {"notes": ["The remaining notes are on the crystal's structure and ground state.", "The magnetic order is undecided, since the lowest states are too close to rank with confidence. The spins lie 7.3 Å or more apart and hardly couple, so they would be paramagnetic at all but the lowest temperatures.", "The gap depends on the order: in r²SCAN+U and on the same k-points, another state, with opposed spins and no net moment, has a gap that is 0.08 eV wider.", "An order of the f orbitals strains the crystal by up to 0.3%, which is averaged out in the structure that is given."]}, "run_times": {"this_property": ["Our DFT code, r²SCAN+U single point with Bader charges (15 atoms, 196 k-points, spin-polarised): 31 s on 16 vCPUs (Intel Xeon)."]}}